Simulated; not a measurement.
{"formula": "BiNiO3", "space_group": "P2_1/m", "property": "orbital make-up of the electronic states", "method": {"name": "r²SCAN+U (U = 2.4 eV on Ni), with Löwdin's projections of the states", "program": "our DFT code", "known_error": "In our tests on eleven compounds of Cr to Ni, VASP's U, which acts on other orbitals than our DFT code's, gave the d states 1 to 9 points more of the valence edge, in one made the lowest empty state another band's, and moved the d states' centre up by up to 0.4 eV and the anion's p down by up to 0.6 in the five where those were compared, while another choice of orbitals often changes a share by 10 to 60% of itself."}, "notes": ["Our DFT code projects the states on free atoms' orbitals, made orthogonal by Löwdin's method, and our own script averages over energy, so counts and shares are approximate.", "A shell's centre is the mean energy of the middle 80% of its filled states, over all its element's atoms, and its marks are the means around their 10% and 90% points. Its count includes its share of the bonds, so a formally empty shell has one too.", "What a shell has below the lowest energy that is counted, as in the 2s bands of N, O and F, is left out, so its count can be short.", "Energies are from the valence-band top, and states are counted down to −12 eV, or −17 for Bi 6s. A shell may have gaps between its marks, so its centre is a mean and needn't be a level. Weight in a distant band can pull a mark far out, and the centre too.", "The U lowers the filled states of the shell that it acts on and raises the empty ones, so these figures depend on its size.", "The shares of the highest filled and the lowest empty state are means over any states that are degenerate with them. Those within 0.3 eV can differ, since a flatter band nearby can outweigh that state.", "The rest of the states lies in shells that aren't named, such as most elements' outer s, or in no orbital, as between the atoms. Most metals' empty p shells aren't projected on, so their neighbours' counts and shares take in part of that weight.", "These states are calculated without spin–orbit coupling, which would split Bi 6p.", "The remaining notes are on the crystal's structure and ground state.", "In our tests on oxides of divalent Mn or Ni, the gap in r²SCAN with a U was mostly too narrow, by up to 1.8 eV.", "r²SCAN+U can choose the wrong magnetic order, or give one to a crystal that really has none."], "structure": {"cell": {"a": 5.318, "b": 7.748, "c": 5.621, "beta": 90.49}, "sites": [["Bi", "2e", 0.0173, 0.25, 0.449], ["Bi", "2e", 0.4704, 0.25, 0.9333], ["Ni", "2a", 0, 0, 0], ["Ni", "2d", 0.5, 0, 0.5], ["O", "2e", 0.6121, 0.25, 0.5728], ["O", "2e", 0.8515, 0.25, 0.0304], ["O", "4f", 0.199, 0.0685, 0.7061], ["O", "4f", 0.3207, 0.0668, 0.1816]], "relaxed_in": "r²SCAN+U (U = 2.4 eV on Ni)", "starting_structure": "a calculated one from the Materials Project"}, "values": {"filled_shells": {"Bi 6s": {"electrons_per_atom": 1.5, "centre_eV": -8.93, "lower_mark_eV": -10.5, "upper_mark_eV": -1.6}, "Bi 6p": {"electrons_per_atom": 1.2, "centre_eV": -4.49, "lower_mark_eV": -6.1, "upper_mark_eV": -1.9}, "Ni 3d": {"electrons_per_atom": 8.2, "centre_eV": -2.93, "lower_mark_eV": -5.5, "upper_mark_eV": -1.1}, "O 2p": {"electrons_per_atom": 5.0, "centre_eV": -3.15, "lower_mark_eV": -6.0, "upper_mark_eV": -0.9}}, "shares_within_0.3_eV_of_the_valence_band_top_percent": {"O 2p": 71, "Ni 3d": 13, "Bi 6s": 13, "Bi 6p": 2, "the rest": 2}, "shares_within_0.3_eV_of_the_conduction_band_bottom_percent": {"O 2p": 63, "Bi 6s": 25, "Ni 3d": 6, "Bi 6p": 2, "the rest": 4}, "shares_of_the_highest_filled_state_percent": {"O 2p": 75, "Bi 6s": 13, "Ni 3d": 8, "Bi 6p": 2, "the rest": 2}, "shares_of_the_lowest_empty_state_percent": {"O 2p": 60, "Bi 6s": 25, "Ni 3d": 7, "Bi 6p": 3, "the rest": 5}}, "ground_state": {"method": "r²SCAN+U", "program": "our DFT code", "energy_above_hull_meV_per_atom": 33, "magnetic_order": "antiferromagnetic"}, "run_times": {"this_property": ["Our DFT code, r²SCAN+U single point with density of states (20 atoms, 120 k-points, 770-point k-mesh for the density of states, spin-polarised): 3.4 min on 16 vCPUs (AMD EPYC)."]}}